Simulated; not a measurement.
{"formula": "LaInPo2", "space_group": "Amm2", "property": "Bader charges", "method": {"name": "r²SCAN+rVV10, with Bader's analysis of the density", "program": "our DFT code", "known_error": "In our tests on over 100 crystals, our DFT code's and VASP's mean charges of an element differed by 0.01 e in the median, and by about 0.3 e at most, in perchlorates, where our DFT code's match a calculation with all the electrons."}, "notes": ["Sites are numbered by element in the order of the structure's list, and are given only where an element's atoms differ by 0.05 e or more.", "A Bader charge is not an oxidation state: in a salt it's usually smaller, and in an alloy it also counts how the atoms share the space.", "Our own script averages the atoms' charges, and gives any maximum of the density on a bond between two like atoms of a non-metal or metalloid to those atoms.", "The values leave out spin–orbit coupling.", "The remaining notes are on the crystal's structure and ground state.", "Nearly all the compounds of Po from which the hull is built are copies of like elements' compounds, so a missing competing phase is likelier than usual.", "The ground state's two gaps alone don't show whether spin–orbit coupling has inverted the bands.", "Without spin–orbit coupling, the gap in r²SCAN+rVV10 of a compound of Pb, Bi or Po can be far wider than the real one, as it is in PbTe and Bi₂Te₃.", "With spin–orbit coupling a gap in r²SCAN+rVV10 is usually too narrow, unless the bands are inverted, so it needn't be nearer the real one than the gap without."], "values": {"mean_charges_e": {"La": 1.56, "In": 0.24, "Po": -0.9}, "charges_of_unlike_sites_e": {"Po1": -0.85, "Po2": -0.96}, "mean_basin_volumes_Å3": {"La": 24.0, "In": 25.5, "Po": 41.4}}, "structure": {"cell": {"a": 4.734, "b": 4.53, "c": 12.329}, "sites": [["La", "2a", 0, 0, 0], ["In", "2b", 0.5, 0, 0.192], ["Po", "2a", 0, 0, 0.7101], ["Po", "2b", 0.5, 0, 0.431]], "relaxed_in": "r²SCAN+rVV10", "starting_structure": "a guess, made by putting other elements into another crystal's structure, with its cell estimated from like compounds, by learned potentials and a fit to DFT's volumes"}, "ground_state": {"method": "r²SCAN+rVV10", "program": "our DFT code", "energy_above_hull_meV_per_atom": 0, "magnetic_order": "none"}, "run_times": {"this_property": ["Our DFT code, r²SCAN+rVV10 single point with Bader charges (4 atoms, 270 k-points): 31 s on 4 vCPUs (Intel Xeon)."]}}